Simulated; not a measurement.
{"formula": "SrFeO3", "space_group": "Pm-3m", "property": "surface energy and work function", "of": {"face": "(1 1 0)", "termination": "half a plane of O, with SrFeO at 1.35 Å beneath it as cut"}, "method": {"name": "r²SCAN on a slab", "program": "dft", "known_error": "In our r²SCAN tests on four faces of Fe and Ni, work functions were 0.25 to 1.0 eV too low, and Fe's mean surface energy matched measurement; other magnets' are untested."}, "notes": ["The slab was started in the crystal's magnetic order, and no other was tried at the face.", "The surface stress is rough: in our test on one face of a metal, it went from 0.8 to 1.9 N/m with the mesh and the thickness.", "The moments are sizes, for each element's outermost atoms, however deep those lie. Each is within a sphere whose radius is about 0.4 of its atom's shortest bond, so a change in that bond at the face changes the value by that alone.", "The cut leaves half of one plane on each side, and a face that ends in a whole plane can have very different values.", "The cut breaks 28.9 Sr–O (2.71 Å) and 9.6 Fe–O (1.91 Å) bonds per nm², for the two new faces together.", "The slab's atoms weren't shaken in DFT, so any distortion that orders the orbitals at the face may have been missed. In our tests with a U on six faces whose ions have a choice of orbitals, shaking lowered two surface energies, by 12 and 23%.", "The slab is bare and stoichiometric. A learned potential (PET-OMat) chose its cut and starting positions, from which r²SCAN relaxed it. A reconstruction may have been missed, and no other thickness was tried.", "The remaining notes are on the crystal's structure and ground state.", "Without a U, r²SCAN can turn an insulating oxide or halide with moments into a metal.", "r²SCAN can give a metal moments that are too large, or that the real one lacks, and can choose the wrong order."], "caution": "Some of these results are doubtful; see the notes after them.", "structure": {"cell": {"a": 3.829}, "sites": [["Sr", "1a", 0, 0, 0], ["Fe", "1b", 0.5, 0.5, 0.5], ["O", "3c", 0, 0.5, 0.5]], "relaxed_in": "r²SCAN", "starting_structure": "a calculated one from the Materials Project", "slab": {"atoms": 40, "thickness_A": 10.8, "surface_cell": {"a": 5.42, "b": 7.66, "gamma": 90.0}}}, "values": {"surface_energy_J_per_m2": 1.01, "work_function_eV": 5.77, "tensile_surface_stress_averaged_over_directions_N_per_m": 0.3, "outer_atoms_move_out_from_slab_middle_A": {"O": -0.26}, "moment_within_spheres_of_topmost_atoms_μB": {"Fe": 2.81}, "their_moment_within_spheres_in_the_crystal_μB": {"Fe": 3.21}}, "ground_state": {"method": "r²SCAN", "program": "dft", "energy_above_hull_meV_per_atom": 0, "magnetic_order": "ferromagnetic"}, "notes_on_the_results": {"notes": ["In r²SCAN+U (U = 2.5 eV on Fe) the crystal is a metal. Here it's relaxed and cut without the U, which our slabs keep only for closed shells, or for magnets with a clear gap. The slab's d or f electrons may still have settled in other orbitals than the crystal's, which isn't checked directly.", "The remaining notes are on the crystal's structure and ground state.", "Learned potentials relaxed some other structures of this formula and put them higher, and DFT didn't calculate them, so one may still be lower."]}, "run_times": {"this_property": ["The learned potential PET-OMat, first guess at the structure, which DFT may not use (5 atoms): 11 s on 4 vCPUs (AMD EPYC).", "The learned potential PET-OMat, screening and relaxations of candidate slabs, 3 runs (at most 96 atoms): from 40 s (1 face) to 1.7 min (7 faces) on 16 vCPUs, summing to 3.4 min.", "r²SCAN relaxation in a fixed cell, 2 runs (spin-polarised, cell with vacuum): 32 s (15 atoms, 100 k-points, 5 steps) and 8.0 min (60 atoms, 25 k-points, 11 steps) on 16 vCPUs (Intel Xeon).", "r²SCAN single point, 2 runs (spin-polarised, cell with vacuum): 24 s (15 atoms, 225 k-points) and 7.3 min (60 atoms, 56 k-points) on 16 vCPUs (Intel Xeon).", "r²SCAN single point, 3 runs (spin-polarised): from 41 s (5 atoms, 3,825 k-points) to 4.1 min (40 atoms, 80 k-points, cell with vacuum) on 4 vCPUs, summing to 6.1 min.", "r²SCAN single point (10 atoms, 2,128 k-points, spin-polarised): 2.2 min on 16 vCPUs (Intel Xeon Platinum 8488C).", "r²SCAN relaxation in a fixed cell (40 atoms, 35 k-points, spin-polarised, cell with vacuum, 6 steps): 5 s on one H100 GPU.", "Together these used 6.2 vCPU-hours and 5 s of an H100.", "These runs were for 3 cuts of its faces together."]}}